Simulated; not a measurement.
{"formula": "Ca3BN3", "space_group": "P4/mmm", "property": "point defect", "of": {"defect": "S on N's site", "site": ["N", "1c", 0.5, 0.5, 0]}, "method": {"name": "r²SCAN supercell at one k-point, searched from several starting structures in PBEsol, relaxed in VASP, given its energies by single points in our DFT code, corrected for its size, and set against HSE06's band edges", "program": "VASP 6.6.1 for the supercells' structures, with our DFT code for their energies, our DFT code for the band edges and the permittivity, and pydefect 0.10.1 for the correction", "known_error": "Twenty donors' levels were 0.15 eV from measured ones on average, but the seven deeper than 0.1 eV were 0.4 off and the worst 1.4; formation energies were 0.5 eV off for Schottky and Frenkel pairs, nearly all in halides, and a like calculation of neutral oxygen vacancies was 0.8 eV off. All those tests but the oxygen vacancies' had VASP's energies for the supercells, and not our DFT code's. The cells weren't relaxed again in our DFT code, which would usually change the energies only slightly."}, "notes": ["Charges from +1 to −1 were calculated, in a supercell of 56 atoms whose images lie 10.0 Å apart. There, at one mean-value k-point, away from Γ, VASP relaxed twelve defect structures with PBEsol, and then, with r²SCAN, the best at each charge that the defect held. A relaxation stops, often at its first step in the second functional, once it is predicted to gain under 4 meV more in the first or 8 meV in the second, and that gain is counted. One that runs out of steps may have up to 50 meV left. The size correction (after Kumagai and Oba) uses a static permittivity of 14.7 to 16.2 by axis. Of two sites it is on the one that is lowest at a charge of +1, by 3.08 eV in PBEsol. Its other charges were started only there, and on another site its levels may differ.", "Only the nearest neighbours are listed, so longer bonds may be left out."], "caution": "Some of these results are doubtful; see the notes after them.", "structure": {"cell": {"a": 3.548, "c": 8.108}, "sites": [["Ca", "1a", 0, 0, 0], ["Ca", "2h", 0.5, 0.5, 0.2771], ["B", "1b", 0, 0, 0.5], ["N", "1c", 0.5, 0.5, 0], ["N", "2g", 0, 0, 0.334]], "relaxed_in": "r²SCAN", "starting_structure": "a measured one from the Crystallography Open Database"}, "values": {"host_band_gap_eV": 1.33, "stable_charges": [1, 0], "transition_levels": [{"charges": "+1/0", "above_valence_band_eV": 1.3, "below_conduction_band_eV": 0.02, "kind": "shallow donor"}], "formation_energy_with_fermi_level_at_valence_band_top_eV": {"+1": -0.11, "0": 1.2}, "formation_energy_with_fermi_level_in_mid_gap_eV": 0.56, "growth_for_these_energies": {"favours_the_defect": "most", "chemical_potentials_from_elements_at_0_K_eV": {"S": -4.92, "N": -2.75}, "in_equilibrium_with": ["elemental Ca", "solid Ca₃B₂N₄ from the Materials Project", "solid CaS from the Materials Project"]}}, "ground_state": {"method": "r²SCAN", "program": "our DFT code", "energy_above_hull_meV_per_atom": 0, "magnetic_order": "none"}, "notes_on_the_results": {"notes": ["Aligned by the mean electrostatic potential, HSE06's valence-band top lies 0.38 eV below r²SCAN's, and its conduction-band bottom 0.08 eV above r²SCAN's, whose gap is 0.87 eV with the supercell's settings. Unless it is said below, a deep level stays put while those edges move, so its depth changes by that edge's shift.", "The formation energies and levels are from single points in our DFT code with r²SCAN, at the same k-point, on the structures that VASP relaxed: the perfect cell's and the defect's at charges of +1, 0 and −1. The elements' energies are our DFT code's too, as the chemical potentials are. The structures, the spins, the orbitals that decide which states count and the band masses are VASP's. So are r²SCAN's own gap and band edges above.", "The level (+1/0) is shallow: no deeper state of its electron was found by a search that began in PBEsol, and a hydrogen-like model with a calculated band mass of 0.4 free-electron masses binds it by roughly 0.022 eV.", "At a charge of +1, it has 6 Ca at 2.56 to 2.68 Å, where N had 6 Ca at 2.25 to 2.51 Å.", "At a charge of −1 the extra electrons spread widely from each of the search's usual starting structures that settled in PBEsol, whose conduction band lies too low. So four distorted starting structures were relaxed again at a k-point where that band lies 0.30 eV higher. The lowest structure that kept those electrons localised was relaxed in r²SCAN at the usual k-point, and kept them there too.", "With the Fermi level at the valence-band top, the formation energy is 2.91 eV at a charge of −1. By these runs that charge is never stable, and in a larger cell the defect may not keep it.", "N₂ is taken as no richer than at 1000 K and 1 bar, and all else is at 0 K. With the Fermi level less than 0.11 eV above the valence-band top its energy is below zero, so it would form until it had pushed the Fermi level back.", "The remaining notes are on the crystal's structure and ground state.", "At its size, the gap in r²SCAN is typically 20 to 40% too narrow, by our tests, and can be under half the real one."]}, "run_times": {"this_property": ["Our DFT code, r²SCAN single point, 5 runs: from 6 s (7 atoms, 100 k-points) to 35 s (56 atoms, 1 k-point, spin-polarised) on 4 vCPUs, summing to 79 s.", "Our DFT code, HSE06 single point (7 atoms, 144 k-points): 15 s on 16 vCPUs (AMD EPYC).", "Our DFT code, r²SCAN single point with band energies (7 atoms, 216 k-points, bands at 4 k-points): 6 s on 4 vCPUs (AMD EPYC).", "Our DFT code, r²SCAN DFPT Γ-point phonons, permittivity and Born charges with their ground state (7 atoms, 216 k-points, further k-points of its own for the field's response): 26 s on 16 vCPUs (AMD EPYC).", "pydefect, finite-size charge corrections, 12 runs: 2 to 3 s each on 4 vCPUs (AMD EPYC), summing to 32 s.", "Its runs, timed or not, include those on the perfect crystal, and any on an element, but not those behind its hull of competing phases."]}}